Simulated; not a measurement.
{"formula": "Na2OsBr6", "space_group": "P2_1/c", "property": "relaxed structure and formation energy", "method": {"name": "r²SCAN+rVV10", "program": "dft"}, "notes": ["A learned potential took the relaxation's first steps, and DFT finished it. No distortion of lower symmetry was looked for, except any that an order of spins or orbitals brings, so the crystal may be unstable against one.", "The values with spin–orbit coupling rest on a further run, with no atom moved and the spins started along c. All the others leave it out.", "The hull is built from a list of measured and predicted phases of these elements, in the same method. Most of those were relaxed by a learned potential and then loosely by DFT, which in a few left the potential's cell as it was.", "In our tests the cohesive energies of 22 transition metals missed by 0.4 eV per atom on average, and a compound carries its elements' errors in proportion.", "A label such as Br1 counts that element's sites, in the structure's order.", "The formation energy is relative to bcc Na, hcp Os and solid Br₂.", "Its gap is called direct or indirect in the zone of the magnetic cell, which is twice as large as the crystal's primitive cell and folds its bands.", "Without a U, the gap in r²SCAN+rVV10 of a compound with moments on an open d shell can be several times too narrow.", "The magnetic orders were compared without spin–orbit coupling, which is strong on Os, and can change which is lowest.", "r²SCAN+rVV10 can choose the wrong magnetic order, or give one to a crystal that really has none."], "caution": "Some of these results are doubtful; see the notes after them.", "structure": {"cell": {"a": 6.8, "b": 7.118, "c": 11.806, "beta": 122.62}, "sites": [["Na", "4e", 0.3045, 0.1004, 0.7681], ["Os", "2a", 0, 0, 0], ["Br", "4e", 0.1163, 0.0207, 0.2399], ["Br", "4e", 0.2227, 0.7039, 0.0506], ["Br", "4e", 0.3551, 0.1879, 0.0571]], "relaxed_in": "r²SCAN+rVV10", "before_relaxation": {"source": "a calculated one from the Alexandria database", "space_group": "P2_1/c", "cell": {"a": 7.028, "b": 7.344, "c": 12.148, "beta": 123.15}, "sites": [["Na", "4e", 0.3036, 0.0986, 0.7707], ["Os", "2a", 0, 0, 0], ["Br", "4e", 0.1107, 0.0236, 0.2341], ["Br", "4e", 0.2244, 0.7124, 0.0537], ["Br", "4e", 0.3458, 0.1845, 0.058]]}}, "values": {"formation_energy_eV_per_atom": -0.914, "energy_above_hull_meV_per_atom": 7, "cohesive_energy_eV_per_atom": 3.11, "band_gap_eV": 0.46, "gap_is_direct": true, "least_direct_gap_eV": 0.46, "density_g_per_cm3": 4.94, "volume_Å3_per_atom": 26.74, "magnetic_order": "antiferromagnetic", "kind_of_order_is_decided_in_this_method": true, "net_moment_μB_per_formula_unit": 0.0, "formation_energy_with_spin_orbit_eV_per_atom": -0.921, "band_gap_with_spin_orbit_eV": 0.44, "dimensions_of_bonding": 3, "is_polar": false, "nearest_neighbours_Å": {"Os–Br": 2.47, "Na–Br": 2.93}, "neighbours": {"Na": "8 Br at 2.93 to 3.61 Å [1 more Br at 4.08 Å]", "Os": "6 Br (2 at 2.47, 2 at 2.50 and 2 at 2.51 Å) [OsBr₆ octahedron]", "Br1": "1 Os at 2.50 Å and 2 Na at 2.93 and 2.94 Å", "Br2": "1 Os at 2.47 Å and 3 Na (1 at 3.07, 1 at 3.17 and 1 at 3.61 Å)", "Br3": "1 Os at 2.51 Å and 3 Na (1 at 2.95, 1 at 3.09 and 1 at 3.30 Å)"}, "shortest_distances_of_other_pairs_Å": {"Na–Os": 3.92}, "lowest_mixture_of_other_formulas": [{"formula": "OsBr4", "space_group": "Cmmm", "share_of_atoms": 0.556, "formation_energy_eV_per_atom": -0.218, "structure_is_by_analogy": true}, {"formula": "NaBr", "space_group": "Fm-3m", "share_of_atoms": 0.444, "formation_energy_eV_per_atom": -1.8, "structure_is_from": "the Materials Project"}], "energy_above_that_mixture_meV_per_atom": 7}, "notes_on_the_results": {"notes": ["Through its 8 Br, Na shares a face with 1 Os, edges with 4 Na and 2 Os, and corners with 6 Na and 1 Os. Through its 6 Br, Os shares faces with 2 Na, edges with 4 Na, and corners with 2 Na.", "Another structure of this formula, one built by analogy with a form of K₂OsBr₆, in space group I4/mmm, lies 87 meV per atom above the crystal.", "By the formula's charges, its Os has four 5d electrons, and in an octahedron spin–orbit coupling usually leaves such an ion with no moment (J = 0). So the real crystal may well have no moments on Os, and no order of them. In our tests K₂OsBr₆ and Ba₂YIrO₆ kept their moments even with the coupling, though both are really non-magnetic (Warzanowski et al., doi:10.1103/PhysRevB.108.125120, 2023; and Hammerath et al., arXiv:1707.06027, 2017)."], "on_the_method": {"known_error": "On compounds with a large volume per atom in our tests, it missed measured formation enthalpies by 0.06 eV per atom and volumes by 1.7% on average. Its competing phases and elements may have used any of our builds. Put on one zero, their energies agreed within 0.13 meV per atom in nine of ten, but about one magnetic run in fifty ended in another state."}}, "run_times": {"relaxation_and_ground_state": ["The learned potential PET-MAD, first guess at the structure, which DFT may not use (18 atoms): 14 s on 4 vCPUs (AMD EPYC).", "r²SCAN+rVV10 single point, 16 runs (spin-polarised): from 6 s (18 atoms, 24 k-points) to 69 s (36 atoms, 48 k-points) on 16 vCPUs, summing to 8.0 min.", "r²SCAN+rVV10 single point (18 atoms, 40 k-points, light settings): 19 s on 4 vCPUs (Intel Xeon).", "r²SCAN+rVV10 relaxation (18 atoms, 36 k-points, spin-polarised, 6 steps): 32 s on 16 vCPUs (Intel Xeon).", "r²SCAN+rVV10 single point with band energies, 3 runs (36 atoms, spin-polarised): from 53 s (12 k-points, bands at 13 k-points) to 3.5 min (48 k-points, bands at 82 k-points) on 16 vCPUs, summing to 5.7 min.", "r²SCAN+rVV10+SOC single point with band energies (36 atoms, 12 k-points, bands at 13 k-points): 45 s on 16 vCPUs (AMD EPYC).", "Together these used 4.0 vCPU-hours."]}}